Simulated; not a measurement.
{"compound": "Sn4(C5H2F6O4)2", "formula": "C10H4F12O8Sn4", "g_per_mol": 955.0, "ligands_with_charges_guessed_from_their_bond_lengths": {"C5H2F6O4": "[O-]C([O-])(CC([O-])([O-])C(F)(F)F)C(F)(F)F, bound by 4 O to 4 metal atoms"}, "crystal": "The start is a measured structure (at 173 K, Zheng Wei et al., 2011, doi:10.1021/ic200890h; COD 4325826). As it's used here, it's in I4_1/a and is made of molecules, with 2 C10H4F12O8Sn4 in a primitive cell.", "method": "Plane-wave PAW DFT in VASP 6.6.1, at 520 eV, without spin–orbit coupling. rev-vdW-DF2 relaxed the crystal, with its cell and in its starting symmetry unless a mode at Γ proved clearly unstable, and the free molecule. r²SCAN-D4, r²SCAN+rVV10 and, in all but the dearest crystals, PBE0-D4 are single points on those structures. The compound is taken to stay this crystal and to evaporate whole: melting, other crystal forms, the loss of a ligand and decomposition weren't calculated, so a value doesn't show that it can be sublimed. Each molecule is in a cube that keeps it over 9 Å from its images, with a dipole correction. The crystal's k-mesh is 2×2×2 for its energies, in a primitive cell of 9.6×11.4×11.4 Å. PBE0's exact exchange is cut off at 7 Å in both phases. No larger or smaller molecule was tried in the vapour. Its vibrations weren't calculated, so it has no vapour pressure, and the crystal's stability is untested.", "known_errors": ["In a check against measurements, rev-vdW-DF2 met our marks for enthalpies and temperatures, but missed our mark for changes between like compounds. They're mostly halides, carbonyls, cyclopentadienyls and β-diketonates, with no amide or alkoxide. Some vibrations, single points and gases' shapes were redone after its first scores.", "On 69 measured crystals the enthalpy's mean error was 13% in rev-vdW-DF2, 13% in r²SCAN-D4, 19% in r²SCAN+rVV10 and 11% in PBE0-D4, with biases of +8%, +3%, +17% and +3%. Part of that is the measurements', as two of one compound differ by 13% on average, in the 39 that have several. In rev-vdW-DF2 the change between 92 like pairs was off by 14 kJ/mol (81% of its mean size), with the right sign in 40 of the 53 changes of 10 kJ/mol or more.", "On 29, the kelvins at which a measured pressure is reached were off by 8%, 12%, 8% and 12%, in that order of methods, and the pressures by a mean 1.0, 1.6, 1.0 and 1.7 powers of ten. For the 16 metal-organics, hypothetical packings included, log10 of the calculated pressure over the measured one averaged +1.2, +1.9, +0.1 and +2.4, and 9 M(acac)3's entropies of sublimation were 12 to 20% too high, which r²SCAN+rVV10's high enthalpies offset.", "Hypothetical packings were off by 24% in 25 enthalpies and 15% in 6 temperatures, in rev-vdW-DF2. The worst temperature, ZrBr4's, was off by -44%.", "A second DFT program, our DFT code, repeated 44 early crystals' static energies on the same structures. It differed by a mean 1.5% in r²SCAN+rVV10, but was always lower in rev-vdW-DF2: by 4 to 7% for compounds with carbon, and by up to 18% for halides.", "In small crystals, 680 eV (six tested) or finer grids (five) moved the static energies by 0.6% at most. Another 3 Å on the least vacuum and the mesh's least repeat (eleven) moved them by up to 0.3%, or 2% in SbI3. A larger cell for the vibrations moved six crystals' entropies by up to 1.6%, and their lowest optical modes by up to 7%, but in 39 whose first cell had forces of over 0.04 eV/Å it moved the entropy by up to 6%, and in 17 of those a low mode by 10 to 58%. ", "For a random 30 early molecules of over 35 atoms, a longer search of the gas's shapes, from another seed, gained at most 0.6 kJ/mol (0.3% of the static energy). "], "spin": {"net_unpaired_electrons": "0", "about": "No other spin of the crystal's own molecule was calculated."}, "sublimation": [{"change": "Sn4(C5H2F6O4)2, crystal → Sn4(C5H2F6O4)2, gas", "static_energy_kJ_per_mol": {"rev-vdW-DF2": 131.8, "r²SCAN-D4": 131.0, "r²SCAN+rVV10": 155.9, "PBE0-D4": 138.5, "range": "24.9 kJ/mol, 18% of their mean size"}, "enthalpy_at_298_K_kJ_per_mol_guessed_as_2RT_less": {"rev-vdW-DF2": 126.9, "r²SCAN-D4": 126.0, "r²SCAN+rVV10": 150.9, "PBE0-D4": 133.6, "range": "24.9 kJ/mol, 19% of their mean size"}}], "parts_of_the_first_static_energy_kJ_per_mol": {"parting_the_rigid_molecules_in_rev-vdW-DF2": 138.1, "their_relaxing_in_the_gas_in_rev-vdW-DF2": -6.3, "the_D4_term_of_r²SCAN-D4": 83.0, "the_D4_term_of_PBE0-D4": 145.6}, "in_rev-vdW-DF2": {"mean_bonds_Å": {"measured": {"Sn–O": 2.163}, "relaxed_crystal": {"Sn–O": 2.194}, "gas": {"Sn–O": 2.182}}, "crystal": {"density_g_per_cm3": 3.083, "short_contacts_between_molecules_Å": {"F···F": 2.84, "F···H": 2.63, "C···C": 3.72, "Sn···F": 3.03}, "space_group": "I4_1/a", "hall_symbol": "I 4bw -1bw", "cell_Å_and_degrees": [14.61, 14.61, 9.639, 90.0, 90.0, 90.0], "fractional_sites": "Sn 0.8536 0.9094 0.0639; F 0.0584 0.8274 0.4271; F 0.1740 0.9163 0.3725; F 0.1456 0.7940 0.2479; O 0.9769 0.8615 0.1670; O 0.0986 0.9528 0.1113; C 0.1049 0.8647 0.3184; C 0.0000 0.0000 0.3071; C 0.0410 0.9213 0.2209; H 0.9473 0.9693 0.3742"}, "gas": {"Sn4(C5H2F6O4)2": {"search": "The learned potential OrbMol-v2 relaxed 16 shaken starts, with any groups turned, and no other isomer tried. DFT relaxed the shape that it has in the crystal's start, and the potential's lowest. They ended within 0.3 kJ/mol.", "ligand_atoms_at_bonding_distance": "Sn has 3 O (×4)", "dipole_D": 0.0, "structure_Å": "Sn -0.300 2.102 -1.445; Sn -0.475 -1.499 2.030; Sn -1.451 -1.434 -1.559; Sn 2.226 0.831 0.974; F -4.347 -0.453 -0.565; F -4.626 1.538 0.322; F -4.299 -0.207 1.616; F -0.625 4.039 2.105; F 1.070 3.004 3.042; F -0.948 2.799 3.890; F 1.704 1.335 -3.838; F 3.405 -0.018 -3.503; F 1.503 -0.809 -4.269; F 1.572 -3.885 1.362; F 2.169 -4.320 -0.709; F 3.420 -3.023 0.547; O -2.117 1.088 -0.905; O 0.022 0.542 2.489; O 2.082 0.883 -1.171; O 0.013 -2.513 -0.413; O -1.789 -0.679 0.497; O 0.286 1.849 0.639; O 0.142 -0.005 -1.972; O 1.361 -1.165 0.836; C -3.933 0.375 0.435; C -0.250 2.881 2.727; C 2.054 0.092 -3.401; C 2.129 -3.348 0.240; C -2.004 1.560 1.515; C 2.004 -1.560 -1.515; C -2.392 0.612 0.367; C -0.498 1.637 1.818; C 1.565 -0.148 -1.939; C 1.325 -2.101 -0.246; H -2.387 2.558 1.253; H -2.505 1.249 2.444; H 1.796 -2.277 -2.323; H 3.095 -1.530 -1.374"}}}, "run_times": ["r²SCAN single point on a molecule, to choose its spin, in VASP (38 atoms): 62 s on 16 vCPUs (Intel Xeon).", "rev-vdW-DF2 relaxation of a crystal and its cell in VASP (76 atoms): 1,737 s on 16 vCPUs (Intel Xeon).", "single points on a crystal, up to r²SCAN+rVV10, in VASP (76 atoms): 1,224 s on 16 vCPUs (AMD EPYC).", "single points on a crystal, up to PBE0, in VASP (76 atoms): 10,375 s on 32 vCPUs (Intel Xeon).", "rev-vdW-DF2 single point on a molecule in its crystal's shape, in VASP (38 atoms): 193 s on 16 vCPUs (AMD EPYC).", "a search of a molecule's shapes, with the learned potential OrbMol-v2 (38 atoms): 40 s on 8 vCPUs (AMD EPYC).", "rev-vdW-DF2 relaxation of a molecule in VASP, 2 runs (38 atoms): 1,217 to 1,366 s each on 16 vCPUs (AMD EPYC).", "single points on a molecule, up to r²SCAN+rVV10, in VASP (38 atoms): 736 s on 16 vCPUs (AMD EPYC).", "single points on a molecule, up to PBE0, in VASP (38 atoms): 833 s on 16 vCPUs (AMD EPYC)."]}